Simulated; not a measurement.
{"material": "amorphous SiO₂/largely crystalline HfO₂ with an oxide layer of Al, at 3.6×10¹⁴ cations/cm²", "family": "thinner and thicker dipole layers between amorphous silica and largely crystalline hafnia", "design": {"dopant": "Al", "codopant": null, "share": 50, "cations": 4}, "added_cations_1e14_per_cm2": {"Al": 3.63}, "method": "Learned potentials made this structure. NEP89 quenched the two films, and PET-MAD relaxed them, and then, with every mass set to 25 u, melted the middle of the stack at 5000 K, held it at 3200 K for 4.5 ps, cooled it to 1400 K in 9 ps and then to 100 K, and relaxed it. r²SCAN at 500 eV (PAW, Γ point, dipole correction) then relaxed it for up to 12 steps, towards 0.12 eV/Å. Atoms tagged 0 stayed where the potentials put them, and those tagged 2 moved as one body. The undoped stacks' and crystalline oxides' values were calculated beforehand in the DFT code, with the same PAW files. A threshold shift is the vacuum step of a blank, which is the same stack with a layer of HfO₂, less this stack's. The blank's layer has as many cations as this one. What HSE06 adds to the blank is taken from a blank with eight. No cell was tested for whether bonds still join the silica to the hafnia.", "check_against_measurements": "At this dose the method failed its check. With La, Al and Y, mean shifts from the blank were 0.165 V off, where predicting no shift gives 0.166, though the three came out in the measured order. From the stack with no layer, which wasn't the check's zero, they were 0.05 V off. The measured values were interpolated or scaled from other doses, and the other elements and quantities are unchecked at this one. Measured with Al alone, in other stacks: +40 mV for each 10¹⁴/cm² (Suarez-Segovia et al., IEEE Electron Device Letters), and +0.12 V for 0.56 nm of its oxide (Zheng et al., IEEE Transactions on Electron Devices, 2022).", "limits": "There is no silicon channel, gate metal or fixed charge, and the layer was put at the interface by hand. The potentials have no explicit long-range electrostatics. PET-MAD's energies favour large dipoles more than r²SCAN's do, so it probably exaggerates differences between layers. The slab's free faces can set its gap. The melt's height is fixed by an assumed volume for each oxide, which the added thickness mostly repeats.", "note": "This is one small glass. Its step scatters from glass to glass by 0.6 to 1.2 V, depending on the layer, so only the mean of many is a prediction. A state's shares are as the DFT code divides it among the atoms, and another division would give other shares.", "zero_of_the_shifts": "The blank only adds HfO₂ to HfO₂, which should shift nothing, yet its vacuum step lies 0.21 ± 0.05 V from that of the stack with no layer, for an unknown cause. So the zero of these shifts is unsure by about that much, and those from the blank were mostly more negative than the measured ones.", "threshold_shift_of_all_cells_V": {"mean": 0.254, "standard_error": 0.081, "cells": 128, "mean_from_the_stack_with_no_layer": 0.468}, "r2SCAN": {"vacuum_step_hafnia_less_silica_eV": -2.794, "slab_gap_eV": 1.946, "highest_filled_state_shares": {"O": 0.92, "Si": 0.08, "Hf": 0.0, "Al": 0.0}, "lowest_empty_state_shares": {"O": 0.4, "Si": 0.0, "Hf": 0.6, "Al": 0.0}, "threshold_shift_V": 1.606, "largest_force_left_eV_per_angstrom": 0.116, "dopants": {"Al": {"effective_coordination_number": 3.92, "oxygen_bond_angstrom": 1.752, "share_of_its_oxygens_on_Si": 0.5, "share_of_its_oxygens_on_Hf": 0.64}}, "Si_O_Si_bridges": 39, "oxygens_on_one_Si": 17, "O_O_bonds": 0}, "structure_from_the_learned_potentials": {"cell_angstrom": [10.5, 10.5, 28.0], "elements": "O O O O O O Si O O O O O Si Si O O Si O O Si O O Si Si O O O Si O Si Si O O O O O Si O O O Si O O Si Si Si O Si Si Si Si Si O O Si Si O O O O O Si O O Si O O O O O O O Hf O Hf Hf O Hf Hf Hf O Hf O O O O O O O Hf Hf O Hf Hf O O O O Hf O O O Hf O O O O Hf O O O O O Hf O O O Hf Hf Hf O Hf O O O Hf Hf O O O O O O O O O O Hf Hf O O O Hf O O Al Al Al O O O Al O O", "tags": "1101110100001111010000111111010101100110101000101111100111111001100000012111212122221221212121112122112121121112211121111222212211221222212111221111111111", "positions_angstrom": [[6.11, 5.12, 13.629], [2.807, 9.865, 13.888], [5.738, 10.232, 6.608], [7.175, 8.014, 14.017], [2.923, 5.291, 14.004], [4.839, 1.702, 10.556], [6.43, 6.566, 7.837], [2.293, 5.623, 10.699], [1.25, 0.537, 7.722], [0.655, 1.933, 5.601], [3.642, 8.702, 7.047], [6.142, 5.999, 9.358], [5.742, 4.369, 9.281], [3.807, 5.99, 10.277], [10.074, 1.274, 9.39], [0.683, 10.094, 12.412], [0.728, 7.141, 8.238], [2.235, 1.888, 9.765], [9.621, 7.134, 5.691], [8.644, 1.46, 8.576], [10.139, 5.967, 7.995], [3.02, 0.403, 5.929], [7.342, 8.288, 12.452], [9.82, 4.785, 12.784], [8.831, 8.886, 12.131], [7.242, 1.792, 12.006], [8.85, 5.468, 13.868], [2.555, 6.853, 13.835], [0.461, 9.756, 5.496], [9.817, 9.649, 13.16], [0.999, 1.764, 8.758], [6.174, 3.498, 8.112], [2.16, 6.698, 7.585], [0.831, 7.496, 9.848], [6.525, 4.223, 11.039], [4.944, 6.432, 7.122], [1.363, 0.512, 6.105], [7.958, 2.497, 9.632], [0.164, 8.917, 16.894], [7.773, 0.113, 8.35], [3.561, 0.967, 9.932], [8.379, 9.39, 6.179], [4.671, 6.102, 11.663], [7.14, 9.61, 7.236], [4.124, 10.233, 6.986], [3.674, 7.267, 7.758], [4.168, 4.558, 9.605], [10.28, 2.947, 6.586], [1.163, 6.653, 11.185], [0.202, 7.868, 15.656], [2.198, 0.166, 12.637], [7.787, 3.005, 11.13], [1.713, 7.529, 15.081], [0.056, 8.493, 7.642], [9.87, 8.713, 6.19], [8.475, 1.559, 14.737], [10.371, 5.955, 11.796], [1.927, 7.399, 12.456], [7.198, 6.801, 11.77], [10.013, 8.623, 14.415], [9.033, 3.778, 11.756], [9.252, 5.818, 6.639], [8.962, 2.128, 7.124], [6.241, 9.379, 11.978], [6.161, 5.608, 12.036], [9.746, 4.379, 5.995], [3.961, 7.389, 9.353], [6.796, 8.162, 7.9], [7.65, 5.815, 7.044], [4.055, 0.388, 8.48], [0.745, 3.134, 7.902], [3.166, 10.475, 11.267], [5.289, 6.66, 20.974], [1.595, 2.638, 15.948], [5.606, 0.754, 12.11], [3.506, 7.294, 18.182], [5.288, 2.776, 22.447], [6.838, 8.167, 18.385], [3.538, 4.072, 22.077], [2.226, 3.288, 14.195], [1.789, 2.776, 22.45], [7.04, 9.323, 22.075], [0.039, 0.293, 20.689], [7.038, 2.822, 20.493], [8.119, 2.999, 14.257], [5.291, 8.028, 22.445], [5.288, 10.468, 22.499], [7.19, 1.855, 18.018], [3.536, 2.821, 20.492], [10.397, 5.663, 18.111], [3.539, 9.322, 22.075], [7.133, 0.931, 15.488], [7.036, 4.072, 22.077], [0.335, 2.508, 17.518], [5.299, 9.539, 18.58], [1.626, 6.802, 18.815], [3.539, 0.294, 20.685], [9.468, 1.568, 16.06], [8.786, 6.658, 20.975], [0.042, 8.073, 20.488], [1.948, 9.697, 19.021], [9.998, 0.854, 18.361], [0.039, 9.32, 22.076], [5.078, 3.69, 18.32], [3.54, 5.545, 20.688], [2.229, 1.745, 18.426], [3.996, 3.665, 15.522], [1.788, 6.658, 20.973], [3.539, 5.684, 17.03], [0.554, 4.032, 13.51], [8.736, 6.681, 18.833], [8.789, 8.027, 22.446], [8.788, 10.469, 22.504], [7.0, 3.761, 18.094], [1.398, 4.2, 18.009], [4.032, 7.395, 14.375], [0.039, 2.82, 20.495], [8.242, 0.385, 17.309], [0.051, 9.373, 18.799], [3.323, 3.355, 17.423], [8.442, 9.508, 18.851], [5.29, 1.409, 20.974], [3.54, 8.071, 20.49], [1.788, 5.218, 22.5], [5.288, 5.218, 22.502], [4.786, 5.573, 15.417], [1.788, 1.408, 20.977], [8.79, 2.777, 22.45], [5.334, 6.795, 18.923], [6.728, 4.577, 16.193], [8.785, 5.218, 22.503], [7.037, 5.544, 20.687], [10.231, 6.458, 16.322], [7.042, 8.073, 20.489], [1.788, 8.026, 22.444], [7.041, 0.296, 20.687], [1.789, 10.468, 22.502], [3.557, 0.01, 18.18], [0.038, 4.072, 22.079], [5.756, 7.186, 16.426], [3.23, 8.89, 16.898], [9.267, 3.927, 17.9], [8.79, 1.41, 20.978], [0.036, 5.544, 20.689], [5.16, 9.706, 15.264], [7.574, 4.58, 14.605], [5.324, 0.969, 15.377], [3.566, 8.973, 15.131], [7.514, 9.073, 16.661], [4.272, 1.338, 16.792], [2.202, 1.745, 13.0], [6.418, 8.495, 15.433], [9.096, 0.503, 13.706], [4.964, 1.502, 13.781]]}, "structure_after_r2SCAN": {"cell_angstrom": [10.5, 10.5, 28.0], "elements": "O O O O O O Si O O O O O Si Si O O Si O O Si O O Si Si O O O Si O Si Si O O O O O Si O O O Si O O Si Si Si O Si Si Si Si Si O O Si Si O O O O O Si O O Si O O O O O O O Hf O Hf Hf O Hf Hf Hf O Hf O O O O O O O Hf Hf O Hf Hf O O O O Hf O O O Hf O O O O Hf O O O O O Hf O O O Hf Hf Hf O Hf O O O Hf Hf O O O O O O O O O O Hf Hf O O O Hf O O Al Al Al O O O Al O O", "tags": "1101110100001111010000111111010101100110101000101111100111111001100000012111212122221221212121112122112121121112211121111222212211221222212111221111111111", "positions_angstrom": [[6.226, 5.19, 13.531], [2.785, 9.948, 13.838], [5.738, 10.232, 6.608], [7.274, 8.106, 13.851], [3.041, 5.332, 13.883], [4.876, 1.813, 10.476], [6.43, 6.566, 7.837], [2.325, 5.611, 10.674], [1.25, 0.537, 7.722], [0.655, 1.933, 5.601], [3.642, 8.702, 7.047], [6.142, 5.999, 9.358], [5.765, 4.357, 9.253], [3.841, 5.978, 10.252], [10.076, 1.278, 9.392], [0.761, 10.12, 12.215], [0.728, 7.141, 8.238], [2.239, 1.89, 9.762], [9.621, 7.134, 5.691], [8.644, 1.46, 8.576], [10.139, 5.967, 7.995], [3.02, 0.403, 5.929], [7.403, 8.362, 12.279], [9.894, 4.827, 12.718], [8.887, 8.955, 11.934], [7.26, 1.854, 12.019], [8.951, 5.54, 13.802], [2.654, 6.888, 13.712], [0.461, 9.756, 5.496], [9.894, 9.684, 12.962], [0.999, 1.764, 8.758], [6.215, 3.513, 8.08], [2.16, 6.698, 7.585], [0.875, 7.53, 9.818], [6.58, 4.248, 10.998], [4.944, 6.432, 7.122], [1.363, 0.512, 6.105], [7.964, 2.491, 9.63], [0.252, 9.004, 16.676], [7.773, 0.113, 8.35], [3.6, 1.03, 9.893], [8.379, 9.39, 6.179], [4.718, 6.113, 11.63], [7.14, 9.61, 7.236], [4.124, 10.233, 6.986], [3.674, 7.267, 7.758], [4.197, 4.535, 9.603], [10.28, 2.947, 6.586], [1.22, 6.678, 11.13], [0.285, 7.916, 15.467], [2.243, 0.216, 12.538], [7.83, 3.038, 11.11], [1.804, 7.529, 14.962], [0.056, 8.493, 7.642], [9.87, 8.713, 6.19], [8.569, 1.597, 14.564], [10.422, 6.004, 11.737], [2.005, 7.453, 12.358], [7.255, 6.861, 11.634], [10.117, 8.638, 14.196], [9.094, 3.817, 11.698], [9.252, 5.818, 6.639], [8.962, 2.128, 7.124], [6.288, 9.446, 11.824], [6.236, 5.664, 11.935], [9.746, 4.379, 5.995], [3.961, 7.389, 9.353], [6.796, 8.162, 7.9], [7.65, 5.815, 7.044], [4.055, 0.388, 8.48], [0.745, 3.134, 7.902], [3.307, 10.528, 11.246], [5.425, 6.689, 20.757], [1.725, 2.649, 15.791], [5.619, 0.809, 12.004], [3.643, 7.314, 17.985], [5.424, 2.805, 22.23], [6.954, 8.182, 18.168], [3.674, 4.101, 21.86], [2.334, 3.322, 14.046], [1.925, 2.805, 22.232], [7.176, 9.352, 21.858], [0.175, 0.322, 20.472], [7.175, 2.851, 20.276], [8.253, 3.075, 14.175], [5.427, 8.057, 22.228], [5.424, 10.497, 22.282], [7.265, 1.896, 17.827], [3.673, 2.85, 20.275], [10.517, 5.683, 17.919], [3.675, 9.351, 21.858], [7.211, 0.984, 15.297], [7.172, 4.101, 21.86], [0.439, 2.525, 17.338], [5.405, 9.557, 18.398], [1.757, 6.823, 18.611], [3.675, 0.323, 20.468], [9.569, 1.572, 15.888], [8.923, 6.687, 20.758], [0.178, 8.101, 20.271], [2.036, 9.726, 18.849], [10.055, 0.901, 18.205], [0.175, 9.349, 21.859], [5.187, 3.721, 18.17], [3.676, 5.574, 20.471], [2.298, 1.765, 18.285], [4.117, 3.697, 15.371], [1.924, 6.687, 20.756], [3.656, 5.69, 16.881], [0.645, 4.09, 13.433], [8.857, 6.706, 18.64], [8.925, 8.056, 22.229], [8.924, 10.498, 22.287], [7.107, 3.801, 17.962], [1.498, 4.226, 17.817], [4.121, 7.463, 14.229], [0.176, 2.849, 20.278], [8.323, 0.425, 17.128], [0.143, 9.412, 18.59], [3.434, 3.388, 17.264], [8.548, 9.52, 18.641], [5.426, 1.438, 20.757], [3.676, 8.1, 20.273], [1.924, 5.247, 22.283], [5.424, 5.247, 22.284], [4.883, 5.609, 15.251], [1.925, 1.437, 20.759], [8.926, 2.806, 22.232], [5.473, 6.804, 18.723], [6.816, 4.655, 16.082], [8.921, 5.247, 22.286], [7.173, 5.573, 20.47], [10.301, 6.526, 16.165], [7.178, 8.102, 20.272], [1.924, 8.055, 22.227], [7.177, 0.325, 20.47], [1.926, 10.496, 22.285], [3.657, 0.029, 18.027], [0.174, 4.101, 21.862], [5.824, 7.259, 16.257], [3.325, 8.924, 16.74], [9.368, 3.954, 17.728], [8.927, 1.438, 20.761], [0.172, 5.573, 20.472], [5.228, 9.774, 15.101], [7.679, 4.645, 14.518], [5.396, 1.034, 15.229], [3.64, 9.032, 14.984], [7.597, 9.121, 16.458], [4.369, 1.379, 16.666], [2.203, 1.802, 12.842], [6.479, 8.558, 15.247], [9.202, 0.544, 13.538], [4.94, 1.566, 13.66]]}, "run_times": ["melt and quench of 2 cells with the learned potential PET-MAD, 64 runs (154 atoms): 1,910 to 7,190 s each on 4 vCPUs (AMD EPYC, Intel Xeon).", "r²SCAN relaxation, 128 runs (154 atoms): 103 to 840 s each on 16 vCPUs (AMD EPYC, Intel Xeon).", "HSE06 single point, 4 runs (154 atoms): 361 to 595 s each on 16 vCPUs (AMD EPYC)."]}